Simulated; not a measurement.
{"formula": "Nb2Rh3In", "space_group": "P4/mmm", "property": "plasma frequency and Fermi velocity", "method": {"name": "r²SCAN", "program": "The DFT code and BoltzTraP2 26.3.1", "known_error": "In our tests on 28 metals, its plasma frequencies missed the measured ones by 13% in the median and were mostly too high, most of all in the magnets Fe and FeSn, at 1.7 and 2.6 times the measured."}, "notes": ["BoltzTraP2 interpolated the bands from 207 irreducible k-points. The sums over the Fermi surface are at 300 K, without spin–orbit coupling. The plasma frequency is Drude's, unscreened. All electrons are taken to have one mean free path λ, which isn't calculated. Correlations that make electrons heavier are left out."], "structure": {"cell": {"a": 2.919, "c": 11.223}, "sites": [["Nb", "2g", 0, 0, 0.1677], ["Rh", "1c", 0.5, 0.5, 0], ["Rh", "2h", 0.5, 0.5, 0.3299], ["In", "1b", 0, 0, 0.5]], "relaxed_in": "r²SCAN", "starting_structure": "a calculated one from the Alexandria database"}, "values": {"plasma_frequency_eV": 5.48, "rms_fermi_velocity_1e5_m_per_s": 5.04, "resistivity_times_mean_free_path_1e-16_ohm_m2": 8.83, "lowest_plasma_frequency_eV": 4.92, "highest_plasma_frequency_eV": 5.75, "resistivity_times_mean_free_path_along_best_axis_1e-16_ohm_m2": 7.96, "resistivity_times_mean_free_path_along_worst_axis_1e-16_ohm_m2": 11.3}, "ground_state": {"method": "r²SCAN", "program": "dft", "energy_above_hull_meV_per_atom": 31, "magnetic_order": "none"}, "notes_on_the_results": {"notes": ["The plasma frequency is 5.75 eV in the ab plane and 4.92 along c, with a root mean square of 5.48. On their own k-mesh, these sums have 0.72 states per eV and atom at the Fermi level.", "The resistivity times λ is 7.96 × 10⁻¹⁶ Ω m² in the ab plane and 11.3 along c, with a harmonic mean of 8.83."]}, "run_times": {"this_property": ["r²SCAN single point with band energies, 3 runs (6 atoms, 484 k-points): from 10 s (bands at 84 k-points) to 23 s (bands at 320 k-points) on 4 vCPUs (AMD EPYC), summing to 50 s.", "BoltzTraP2, band interpolation and Boltzmann transport, 2 runs (6 atoms): 7 s (8 bands, 84 irreducible k-points) and 8 s (9 bands, 207 irreducible k-points) on 4 vCPUs (AMD EPYC).", "Together these used 4.3 vCPU-minutes."]}}